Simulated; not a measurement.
{"formula": "K3(BF4)F2", "space_group": "Cmc2_1", "property": "spin–orbit splittings at the band edges", "method": {"name": "r²SCAN with spin–orbit coupling", "program": "dft", "known_error": "In our tests on 11 semiconductors with no atom heavier than tellurium, r²SCAN's split-off energies were typically 5% under the measured ones (in Carrier and Wei, arXiv:cond-mat/0403409), while its gaps are usually too narrow, and its spin splittings have had only one test against measurement (Sakano et al., arXiv:1205.3005)."}, "notes": ["The bands, and so the gap, were made self-consistent with spin–orbit coupling, with no atom moved.", "Coordinates of k are in the reciprocal axes of the conventional cell.", "The remaining notes are on the crystal's structure and ground state.", "The gap of a halide in r²SCAN is typically 25 to 35% too narrow, by our tests."], "values": {"r²SCAN_gap_without_the_coupling_eV": 6.48, "r²SCAN_gap_with_the_coupling_eV": 6.46, "valence_top_at": "near k = (0.5, 0, 0)", "conduction_bottom_at": "Γ", "valence_spin_splitting_meV": 23, "conduction_spin_splitting_meV": 0, "conduction_spin_splitting_coefficient_α_eV_Å": "under 0.05"}, "structure": {"cell": {"a": 11.778, "b": 8.238, "c": 6.848}, "sites": [["K", "4a", 0, 0.0435, 0], ["K", "8b", 0.2261, 0.3487, 0.1087], ["B", "4a", 0, 0.3627, 0.6855], ["F", "4a", 0, 0.2807, 0.509], ["F", "4a", 0, 0.4703, 0.1559], ["F", "8b", 0.0971, 0.316, 0.7931], ["F", "8b", 0.1617, 0.0718, 0.2708]], "relaxed_in": "r²SCAN", "starting_structure": "a calculated one from the Alexandria database"}, "ground_state": {"method": "r²SCAN", "program": "dft", "energy_above_hull_meV_per_atom": 62, "magnetic_order": "none"}, "notes_on_the_results": {"notes": ["Without the coupling, neither edge is a threefold level that lies clear of the other bands, so no split-off energy is given.", "Spins at the valence edge: the band's two branches lie 23 meV apart, with their spins along [0 1 0]. The edge is a valley away from the k-points at which time reversal makes them meet, so it has no linear coefficient. Of such points the band comes nearest to the edge at Γ, 12 meV lower, near which its branches part by 2αk, with α of 0.12 eV Å along [1 0 0] and next to nothing across it.", "Spins at the conduction edge: the band's two branches lie within 1 meV of each other. Near Γ they have no splitting that is linear in k, or one with a coefficient under 0.05 eV Å."]}, "run_times": {"this_property": ["r²SCAN+SOC single point with band energies (20 atoms, 36 k-points, with a search for the band edges over many further k-points): 1.8 min on 16 vCPUs (Intel Xeon)."]}}